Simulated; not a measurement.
{"formula": "CsGdSiS4", "space_group": "P2_12_12_1", "property": "surface energy and band edges", "of": {"face": "(0 1 0)", "termination": "half a plane of S, with S at 1.20 Å beneath it as cut"}, "method": {"name": "r²SCAN+rVV10 on a slab", "program": "dft"}, "notes": ["The cut leaves half of one plane on each side, and a face that ends in a whole plane can have very different values.", "The cut breaks 7.2 Cs–S (3.50 to 3.79 Å) and 5.4 Gd–S (2.84 to 2.99 Å) bonds per nm², for the two new faces together.", "The remaining notes are on the crystal's structure and ground state.", "The gap in r²SCAN+rVV10 is typically 20 to 30% too narrow, by our tests.", "r²SCAN+rVV10 can choose the wrong magnetic order, or give one to a crystal that really has none."], "caution": "Some of these results are doubtful; see the notes after them.", "values": {"surface_energy_J_per_m2": null, "ionisation_energy_eV": null, "electron_affinity_eV": null}, "structure": {"cell": {"a": 6.348, "b": 6.689, "c": 17.59}, "sites": [["Cs", "4a", -0.0025, 0.01, 0.032], ["Gd", "4a", 0.2076, 0.5178, 0.7279], ["Si", "4a", 0.2106, 0.0193, 0.3343], ["S", "4a", 0.0531, 0.515, 0.0939], ["S", "4a", 0.0682, 0.748, 0.8553], ["S", "4a", 0.1052, 0.2457, 0.8465], ["S", "4a", 0.1134, 0.0696, 0.2205]], "relaxed_in": "r²SCAN+rVV10", "starting_structure": "a measured one from the Crystallography Open Database", "slab": {"atoms": 84, "thickness_A": 20.1, "surface_cell": {"a": 6.35, "b": 17.59, "gamma": 90.0}}}, "ground_state": {"method": "r²SCAN+rVV10", "program": "dft", "energy_above_hull_meV_per_atom": 0, "magnetic_order": "antiferromagnetic", "kind_of_order_is_decided_in_this_method": false}, "notes_on_the_results": {"notes": ["More than 3.5 Å below the face, neighbouring atoms move 0.5 Å against each other as the slab relaxes, so it may no longer be a piece of this crystal. So its figures are unreliable, and none is given as a value.", "The slab is bare and stoichiometric. A learned potential (PET-OMat, with Tb for Gd) chose its cut and starting positions, from which r²SCAN+rVV10 relaxed it, with its middle held.", "The remaining notes are on the crystal's structure and ground state.", "Learned potentials relaxed some other structures of this formula and put them higher, and DFT didn't calculate them, so one may still be lower.", "The magnetic order is undecided, since the lowest states are too close to rank with confidence.", "The gap depends on the order: in r²SCAN+rVV10 and on the same k-points, another state, with a net moment of 3.5 μB per formula unit, has a gap that is 0.07 eV narrower."], "on_the_method": {"known_error": "None applies, since it gives no value."}}, "run_times": {"this_property": ["The learned potential PET-OMat, first guess at the structure, which DFT may not use (28 atoms): 13 s on 4 vCPUs (AMD EPYC).", "The learned potential PET-OMat, screening and relaxations of candidate slabs, 4 runs: from 78 s (at most 96 atoms, 1 face) to 6.2 min (at most 96 atoms, 13 faces) on 16 vCPUs, summing to 15 min.", "r²SCAN+rVV10 relaxation in a fixed cell, 7 runs (spin-polarised, cell with vacuum): from 33 s (56 atoms, 9 k-points, 2 steps) to 3.9 min (84 atoms, 3 k-points, 6 steps) on 16 vCPUs, summing to 12 min.", "r²SCAN+rVV10 single point, 12 runs (spin-polarised): from 8 s (28 atoms, 4 k-points, cell with vacuum) to 3.7 min (84 atoms, 8 k-points, cell with vacuum) on 16 vCPUs, summing to 18 min.", "r²SCAN+rVV10 single point with band energies, 5 runs (spin-polarised): from 9 s (28 atoms, 12 k-points, bands at 1 k-point) to 10 min (84 atoms, 8 k-points, bands at 17 k-points, cell with vacuum) on 16 vCPUs, summing to 22 min.", "HSE06 single point with band energies (28 atoms, 8 k-points, bands at 1 k-point, spin-polarised): 48 s on 32 vCPUs (Intel Xeon).", "HSE06 single point, 2 runs (spin-polarised, cell with vacuum): 80 s (28 atoms, 4 k-points) and 4.0 min (56 atoms, 2 k-points) on 16 vCPUs (Intel Xeon).", "Together these used 19 vCPU-hours.", "These runs were for 4 cuts of its faces together."]}}